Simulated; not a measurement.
{"formula": "Ba3MgSb2O9", "space_group": "P6_3/mmc", "property": "point defect", "of": {"defect": "Sb vacancy"}, "method": {"name": "HSE06 supercell at one k-point, with the atoms held where r²SCAN left them after a search in PBEsol, and corrected for its size", "program": "VASP 6.6.1, with our DFT code for the band gap and the permittivities, and pydefect 0.10.1 for the correction", "known_error": "This sort of defect wasn't checked systematically, but donors' levels deeper than 0.1 eV were 0.3 eV from measured ones on average, and anion vacancies' 0.5 eV; it binds localised holes less deeply than our study in r²SCAN, by up to 2 eV in the widest gaps."}, "notes": ["Charges from +3 to −5 were calculated, in a supercell of 90 atoms whose images lie 10.1 Å apart. There, at one mean-value k-point, away from Γ, VASP relaxed 75 defect structures with PBEsol, and then, with r²SCAN, the best at each charge that the defect held. A relaxation stops, often at its first step in the second functional, once it is predicted to gain under 4 meV more in the first or 8 meV in the second, and that gain is counted. One that runs out of steps may have up to 50 meV left. The size correction (after Kumagai and Oba) uses a static permittivity of 16 to 20 by axis.", "Only the nearest neighbours are listed, so longer bonds may be left out.", "The remaining notes are on the crystal's structure and ground state.", "The gap in r²SCAN is typically 20 to 30% too narrow, by our tests."], "caution": "Some of these results are doubtful; see the notes after them.", "values": {"host_band_gap_eV": 4.82, "stable_charges": null, "transition_levels": [{"charges": "+2/0", "above_valence_band_eV": null, "below_conduction_band_eV": null}, {"charges": "0/-1", "above_valence_band_eV": 1.59, "below_conduction_band_eV": 3.23}, {"charges": "-1/-2", "above_valence_band_eV": 2.74, "below_conduction_band_eV": 2.07}, {"charges": "-2/-5", "above_valence_band_eV": 2.8, "below_conduction_band_eV": 2.02}]}, "structure": {"cell": {"a": 5.859, "c": 14.459}, "sites": [["Ba", "2b", 0, 0, 0.25], ["Ba", "4f", "1/3", "2/3", 0.0891], ["Mg", "2a", 0, 0, 0], ["Sb", "4f", "1/3", "2/3", 0.6512], ["O", "6h", 0.5185, 0.037, 0.25], ["O", "12k", 0.1692, 0.3384, 0.5837]], "relaxed_in": "r²SCAN", "starting_structure": "a measured one from the Crystallography Open Database"}, "ground_state": {"method": "r²SCAN", "program": "our DFT code", "energy_above_hull_meV_per_atom": 0, "magnetic_order": "none"}, "notes_on_the_results": {"notes": ["VASP then ran HSE06 on ten of the defect's structures and on the perfect cell, with the atoms held. Those are the states that were stable in r²SCAN or might become so, and the hybrid hasn't tested any other charge. The valence-band top is the perfect cell's highest level, moved by r²SCAN's step from its k-point to the true top, and the gap of 4.8 eV is HSE06's by our DFT code. These values leave out spin–orbit coupling, which hardly changes the ground state's gap.", "At a charge of +1 it was run only without spin, between two states that have spin. So a lower state there may have been missed, and the level that skips it isn't settled.", "As the Fermi level rises through the gap, the defect's charge seems to go from +2 to 0, then −1, then −2, then −5. (+2/0) isn't settled, and came out 1.46 eV above the valence-band top and 3.36 eV below the conduction-band bottom. It takes more than one electron at once (negative U), and there the charge +1 lies 0.10 eV higher. (0/−1) lies 1.59 eV above the valence-band top and 3.23 eV below the conduction-band bottom. (−1/−2) lies 2.74 eV above the valence-band top and 2.07 eV below the conduction-band bottom. (−2/−5) lies 2.80 eV above the valence-band top and 2.02 eV below the conduction-band bottom. It takes more than one electron at once (negative U), and there the charge −3 lies 0.51 eV higher and −4 lies 0.00 eV higher.", "Counting from the valence-band top, the study from r²SCAN's energies, in the same gap, has (+3/+2) at 0.46 eV; (+2/+1) at 1.20 eV; (+1/0) at 1.25 eV; (0/−1) at 1.87 eV; (−1/−2) at 2.57 eV; (−2/−4) unsettled at 2.67 eV; (−4/−5) at 3.11 eV. That study's energy at a charge of −4 isn't plain r²SCAN's, whose self-interaction tends to spread a carrier. The trapped hole's energy is taken from its orbital, as calculated in the same structure without that carrier.", "At a charge of −5, its 6 nearest O (at first 1.93 to 2.07 Å away) move about 0.25 Å outwards. At a charge of −2, with one unpaired electron and 80% of the atoms' spin on two O, one O atom nearby moves 1.9 Å, and then has 1 O at 1.41 Å. At a charge of −1, one O atom nearby moves 1.7 Å, into the empty site, and then has 2 O at 1.48 Å. At a charge of 0, with one unpaired electron and 90% of the atoms' spin on four O, one O atom nearby moves 1.7 Å, into the empty site, and then has 2 O at 1.40 Å. At a charge of +2, with one unpaired electron and 90% of the atoms' spin on two O, one O atom nearby moves 1.9 Å, and then has 1 O at 1.37 Å, while one other O atom moves 1.5 Å, and 5 atoms have between them formed 3 O–O bonds of 1.37 to 1.46 Å.", "At a charge of +3, HSE06 leaves a force of 2.1 eV/Å, net of any in the perfect cell, on an atom of a localised state that misses being stable by 0.03 eV, so that state might gain up to some tenths of an eV by relaxing. With self-interaction taken out, the study in r²SCAN traps a hole 3.11 eV from the valence-band top, at a charge of −4. Methods can differ by half an eV or more on such a carrier, even on one structure.", "At a charge of −3 or above, the vacancy's holes can bond the anions around it in many ways. So further starting structures brought those anions together, or moved one towards the empty site. The most promising new structures, if any, were also relaxed in r²SCAN, and count where it finds them clearly lower. A still lower one isn't ruled out. At a charge of −5 the correction for the cell's size is 4.1 eV. It takes the charge as a point, and hasn't been tested here at so high a charge, so what rests on that state is less sure than usual.", "HSE06 often makes so wide a gap too narrow, by a few tenths of an eV or, in the widest, by over 2 eV, so levels may lie further from one edge or both than is given, and one just inside the true gap may be missed."]}, "run_times": {"this_property": ["Our DFT code, HSE06 single point with band energies (30 atoms, 32 k-points, bands at 1 k-point): 1.9 min on 16 vCPUs (AMD EPYC).", "Our DFT code, r²SCAN single point with band energies (30 atoms, 50 k-points, bands at 4 k-points): 24 s on 4 vCPUs (AMD EPYC).", "Our DFT code, r²SCAN DFPT Γ-point phonons, permittivity and Born charges with their ground state (30 atoms, 32 k-points, further k-points of its own for the field's response): 2.5 min on 16 vCPUs (Intel Xeon).", "pydefect, finite-size charge corrections, 103 runs: 2 to 7 s each on 4 vCPUs, summing to 4.2 min.", "Its runs, timed or not, include those on the perfect crystal, and the semilocal search for the defect's structures."]}}